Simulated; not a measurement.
{"formula": "EuInF6", "space_group": "Fm-3m", "property": "Bader charges", "method": {"name": "r²SCAN, with Bader's analysis of the density", "program": "our DFT code", "known_error": "In our tests on over 100 crystals, our DFT code's and VASP's mean charges of an element differed by 0.01 e in the median, and by about 0.3 e at most, in perchlorates, where our DFT code's match a calculation with all the electrons."}, "notes": ["A Bader charge is not an oxidation state: in a salt it's usually smaller, and in an alloy it also counts how the atoms share the space.", "Our own script averages the atoms' charges, and gives any maximum of the density on a bond between two like atoms of a non-metal or metalloid to those atoms.", "The remaining notes are on the crystal's structure and ground state.", "r²SCAN puts Eu's filled 4f levels too high, which narrows the gap of a compound of divalent Eu or closes it, and its volume can be 5% too small. It also binds trivalent Eu too weakly, by about 0.6 eV for each Eu atom beyond its usual error, in our test against measurement.", "Beside the open 4f shell of trivalent Ce, Eu or Yb, the gap in r²SCAN usually opens at the 4f levels, and was 4 to 8 times too narrow in our tests on five oxides.", "r²SCAN can choose the wrong magnetic order, or give one to a crystal that really has none."], "caution": "The crystal's structure or ground state is in some doubt; see the notes after the results.", "values": {"mean_charges_e": {"Eu": 2.36, "In": 2.25, "F": -0.77}, "mean_basin_volumes_Å3": {"Eu": 15.6, "In": 11.1, "F": 17.7}}, "structure": {"cell": {"a": 8.604}, "sites": [["Eu", "4a", 0, 0, 0], ["In", "4b", 0.5, 0.5, 0.5], ["F", "24e", 0.2589, 0, 0]], "relaxed_in": "r²SCAN", "starting_structure": "a calculated one from the Alexandria database"}, "ground_state": {"method": "r²SCAN", "program": "our DFT code", "energy_above_hull_meV_per_atom": 68, "magnetic_order": "ferromagnetic", "kind_of_order_is_decided_in_this_method": false}, "notes_on_the_results": {"notes": ["The basins leave out 17% of the cell, where the density is under 0.001 electrons per bohr³.", "The remaining notes are on the crystal's structure and ground state.", "Its Eu has a moment of about 6 μB, which marks it as trivalent, or nearly so. The real trivalent ion has no moment in its ground state, since its orbital moment, which is left out here, cancels its spin. r²SCAN also puts its one empty majority-spin 4f level at or just above the Fermi level, which closes any real gap or makes it far too narrow.", "The magnetic order is undecided, since the lowest states are too close to rank with confidence.", "The gap depends on the order: in r²SCAN and on the same k-points, another state, with opposed spins and no net moment, has a gap that is 0.07 eV wider.", "A distortion to a lower symmetry strains the crystal by up to 1.6% and shifts atoms by up to 0.02 Å, which is averaged out in the structure that is given."]}, "run_times": {"this_property": ["Our DFT code, r²SCAN single point with Bader charges (8 atoms, 6×6×6 k-mesh, spin-polarised): 24 s on 4 vCPUs (Intel Xeon)."]}}